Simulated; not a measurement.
{"material": "anatase TiO₂ with 2 In for Ti and 2 Cl for O in 8 formula units, in the lowest arrangement found, stress-free", "wanted": "its permittivity, soft modes and gap, as a capacitor's dielectric", "series": ["anatase TiO₂ with 2 M for Ti and 2 Cl for O in 8 formula units, in the lowest arrangement found, stress-free: M changes", "anatase TiO₂ with 2 In for Ti in 8 formula units, made neutral, in the lowest arrangement found, stress-free: what makes it neutral changes", "anatase TiO₂ with n times 1 In for Ti and 1 Cl for O, in the lowest arrangement found, stress-free: the share changes"], "method": "Plane-wave PAW DFT in VASP 6.6.1 (a patched build, r10), at 0 K and without spin, in a neutral periodic cell, Ti₆In₂O₁₄Cl₂. It has a cutoff of 600 eV, mostly the GW potentials, a correction for Pulay stress, and 8 k-points, moved a quarter of a step off Γ. The learned potential PET-MAD relaxed all 90 distinct arrangements of the added and missing atoms. It then searched for distortions from 222 shaken starts, and PBEsol relaxed its lowest 2 minima and went on from the lowest. The arrangements had two searches, of which the second and longer favoured symmetric ones, and replaced the first only if PBEsol put it 3 meV per formula unit lower. Each functional relaxed the atoms and the lattice itself, and went on downhill wherever a vibration at Γ was unstable, alone or with a strain, whose stiffness was taken from the learned potential. So only distortions with this cell's period were tried. Force constants are by central differences: along all 69 directions in PBEsol, and along the soft and polar ones (22 in r²SCAN+rVV10 and 19 in the LDA) in the others, with PBEsol's between the rest. Optical permittivities and Born charges are by perturbation theory, which VASP doesn't have for meta-GGAs. So each permittivity that is labelled r²SCAN+rVV10 has that functional's structure and forces, but PBEsol's optical part and Born charges on that structure. For fields of 1 MV/cm, the atoms are relaxed at fixed strain under the field's forces on their zero-field Born charges, with the symmetry that the field leaves. Gaps are on a finer mesh through Γ. A hybrid's is for the r²SCAN+rVV10 structure, as PBEsol's gap there plus the hybrid's change from it on a coarse mesh. The dielectric-dependent hybrid is PBE0 with its share of exact exchange set to 1 over PBEsol's mean optical permittivity there.", "definitions": "Permittivities are relative and at fixed strain, for one domain with classical ions at 0 K, and have no part from moving walls, hopping defects or carriers. a, b and c are the conventional axes of the ideal anatase structure, as this cell deforms them. Where it shears them, values along a, b and c are along the three perpendicular directions that lie nearest to them. A mean is a third of the trace. A numerical range is for every force constant being 0.1 eV/Å² stiffer or softer, and a permittivity is given as over a value where a direction that carries a dipole is too flat to resolve. The permittivity between two fields is the change in electric displacement over the change in field, each applied to the relaxed cell. An axis's soft mode is the lowest transverse vibration that gives at least a tenth of the ions' permittivity along it, or else the one that gives most. Where several give about a tenth, a slight change in the forces can change which that is. A negative frequency is an imaginary one. A polar distortion is one that allows a polarisation which the ions on their ideal sites wouldn't, and may be only a dopant's off-centring. Shifts are from the nearest ideal sites, less the anions' mean shift. Their polarisation has no part from the electrons, and includes that of the atoms that move around a dopant or vacancy, which isn't ferroelectricity. Space groups hold within 0.012 Å, and coordinations are Hoppe's effective ones. A cell's framework is the bonds of the cations on Ti's sites, up to 1.3 times each one's mean length. The cell counts as its phase while it keeps most of the ideal framework's bonds, gains few others, and keeps roughly its shape, so it may be tilted, distorted, or rebuilt around a dopant.", "known_errors": ["Against measurements, where the first method is judged by marks that were set beforehand. In these checks alone, a cell with any polar distortion counts as having a 1/ε of 0, since none of the measured crystals is ferroelectric.", "1/ε of rutile, anatase, SnO₂ and GeO₂ at room temperature, in r²SCAN+rVV10, PBEsol and the LDA: 7 values are off by a mean 27%, 31% and 21%, or with signs −23%, −31% and −19% (mark 20%). That misses.", "1/ε of rutile, titanates and BaZrO₃ under 50 K, in r²SCAN+rVV10, PBEsol and the LDA: 6 values are off by a mean 32%, 49% and 31%, or with signs −27%, −49% and −2.7% (mark 20%). That misses.", "1/ε between undoped oxides or their axes, in r²SCAN+rVV10, PBEsol and the LDA: 20 changes are off by 23%, 24% and 26% of their mean size (mark 50%); the sign is right in 20, 20 and 20 of 20 (mark 80%). That passes. Scored again afterwards, with each polar cell's own permittivity: 20 changes are off by 24%, 26% and 26% of their mean size; the sign is right in 20, 19 and 20 of 20.", "1/ε with doping or alloying, in rutile, perovskites and MgO, where Al in rutile has only a sign, in r²SCAN+rVV10, PBEsol and the LDA: 7 changes are off by 132%, 122% and 136% of their mean size (mark 50%); the sign is right in 8, 5 and 7 of 10 (mark 80%). That misses. Scored again afterwards, with each polar cell's own permittivity: 7 changes are off by 62%, 72% and 63% of their mean size; the sign is right in 8, 6 and 7 of 10.", "SrTiO₃'s permittivity between ±1 MV/cm at room temperature, from a fit that is probably extrapolated, and which of two directions in rutile a field lowers more, in r²SCAN+rVV10, PBEsol and the LDA: 1 value is off by 39%, 54% and 17%, or with signs 39%, 54% and 17% (mark 30%); the sign is right in 1, 1 and 1 of 1 (mark 100%). That misses.", "Undoped oxides' soft modes at room temperature, in r²SCAN+rVV10, PBEsol and the LDA: 11 values are off by a mean 17%, 27% and 15%, or with signs −14%, −27% and −9% (mark 15%). That misses.", "Undoped oxides' lattice constants at room temperature, in r²SCAN+rVV10, PBEsol and the LDA: 12 values are off by a mean 0.2%, 0.3% and 1.2%, or with signs −0.2%, −0.3% and −1.2% (mark 0.5%). That passes.", "Undoped oxides' optical permittivity, which for the first method is PBEsol's on its structure, in r²SCAN+rVV10, PBEsol and the LDA: 7 values are off by a mean 15%, 16% and 15%, or with signs 15%, 16% and 15% (mark 10%). That misses.", "Undoped oxides' gaps, mostly optical ones, in HSE06, the dielectric-dependent hybrid, r²SCAN+rVV10, PBEsol and the LDA: 18 values are off by a mean 8%, 6%, 29%, 42% and 40%, or with signs −2.6%, 3.0%, −29%, −42% and −40% (mark 10%); 11 changes are off by 38%, 20%, 38%, 48% and 43% of their mean size (mark 50%); the sign is right in 10, 11, 10, 9 and 10 of 11 (mark 80%). That passes.", "A ferroelectric cell's permittivity is that of one frozen domain. So a dopant or strain that makes it more polar can lower it here, and yet raise it at room temperature, by bringing the Curie point nearer. No such permittivity has a check against measurements.", "A finer k-mesh moved a soft mode's force constant by up to 0.1 eV/Å² in rutile, anatase and SrTiO₃, which is about 3% of a permittivity of 100, and 30% of one of 1,000. Equivalent axes can differ by as much. Four cases were repeated whole on finer meshes, which moved their gaps by under 1%.", "In the first 63 repeats in Quantum ESPRESSO, with other potentials, PBEsol's 1/ε differed by a median 3%. Soft crystals differed more: KTaO₃'s permittivity was about 330 here and 2,500 there, and BaO's 109 and 75.", "A doped cell is one arrangement, and not an average over them. So the arrangement, and the cell's shape, can decide the sign of a change, and of a trend with the share.", "The learned potential slightly favours polar forms. Of the first 135 cells that were searched again from another seed, two ended lower, by 1 and 4 meV per formula unit. "], "doubts": ["Some of these results are doubtful; see the notes after them."], "static_permittivity_along_a_b_c": {"r²SCAN+rVV10": [19.9, 13.3, 16.6], "PBEsol": [19.6, 13.3, 16.9], "LDA": [20.3, 13.7, 16.2]}, "mean_static_permittivity": {"r²SCAN+rVV10": 16.6, "PBEsol": 16.6, "LDA": 16.7}, "principal_static_permittivities": {"r²SCAN+rVV10": [12.0, 17.9, 19.9], "PBEsol": [12.1, 18.1, 19.6], "LDA": [12.3, 17.7, 20.3]}, "optical_permittivity_along_a_b_c": {"PBEsol on the r²SCAN+rVV10 structure": [5.18, 4.66, 5.02], "PBEsol": [5.05, 4.56, 4.96], "LDA": [5.25, 4.74, 5.09]}, "along a (the most polarisable axis in PBEsol)": {"static_permittivity's_numerical_range": {"r²SCAN+rVV10": [19.5, 20.7], "PBEsol": [19.1, 20.3], "LDA": [19.6, 22.0]}, "permittivity_between_fields_of_±1_MV_per_cm": {"r²SCAN+rVV10": 19.9, "PBEsol": 19.5, "LDA": 20.1}, "polarisation_gained_in_each_field_uC_per_cm2": {"r²SCAN+rVV10": [1.67, 1.67], "PBEsol": [1.64, 1.64], "LDA": [1.69, 1.69]}, "energy_stored_in_each_field_J_per_cm3": {"r²SCAN+rVV10": [0.84, 0.84], "PBEsol": [0.81, 0.81], "LDA": [0.84, 0.84]}}, "soft_mode_along_a_b_c_per_cm": {"r²SCAN+rVV10": [278, 64, 329], "PBEsol": [264, 63, 334], "LDA": [46, 62, 359]}, "its_share_of_the_ions'_permittivity": {"r²SCAN+rVV10": [0.29, 0.21, 0.16], "PBEsol": [0.26, 0.2, 0.23], "LDA": [0.13, 0.21, 0.37]}, "the_cell's_lowest_and_highest_optical_vibration_per_cm": {"PBEsol": [54, 862]}, "gap_eV": {"r²SCAN+rVV10": 3.27, "PBEsol": 2.87, "LDA": 2.79, "HSE06": 4.47, "dielectric-dependent hybrid": 4.76}, "dielectric-dependent_hybrid's_share_of_exact_exchange": 0.202, "space_group": {"r²SCAN+rVV10": "Cm, with a polar distortion", "PBEsol": "Cm, with a polar distortion", "LDA": "Cm, with a polar distortion"}, "a_b_c_A": {"r²SCAN+rVV10": [3.719, 4.792, 9.369], "PBEsol": [3.701, 4.899, 9.397], "LDA": [3.696, 4.715, 9.296]}, "angles_deg": {"r²SCAN+rVV10": [92.2, 90.0, 90.0], "PBEsol": [91.9, 90.0, 90.0], "LDA": [92.2, 90.0, 90.0]}, "volume_per_formula_unit_A3": {"r²SCAN+rVV10": 41.71, "PBEsol": 42.56, "LDA": 40.47}, "mean_polar_shift_of_Ti_along_a_b_c_A": {"r²SCAN+rVV10": [0.0, 0.26, 0.022], "PBEsol": [0.0, 0.256, 0.026], "LDA": [0.0, 0.252, 0.018]}, "polarisation_of_the_ions'_shifts_by_formal_charges_uC_per_cm2": {"r²SCAN+rVV10": 27.6, "PBEsol": 28.5, "LDA": 27.3}, "what_explains_them_in_r²SCAN+rVV10": {"by_element": {"Ti": {"mean_bond_A": 1.892, "shortest_bond_A": 1.774, "coordination": 4.7, "largest_shift_A": 0.58, "mean_PBEsol_born_charge_along_a_b_c_e": [5.61, 4.4, 5.13]}, "In": {"mean_bond_A": 2.147, "shortest_bond_A": 2.09, "coordination": 4.7, "largest_shift_A": 0.62, "mean_PBEsol_born_charge_along_a_b_c_e": [3.8, 3.74, 3.57]}, "O": {"largest_shift_A": 0.42, "mean_PBEsol_born_charge_along_a_b_c_e": [-2.87, -2.18, -2.54]}, "Cl": {"largest_shift_A": 0.59, "mean_PBEsol_born_charge_along_a_b_c_e": [-0.53, -1.64, -1.2]}}, "framework's_bonds": {"ideal": 48, "lost": 7, "new": 0}, "valence_edge": {"over_the_mean_potential_at_the_oxygen_cores_eV": 122.19, "elements'_shares": {"O": 0.74, "Cl": 0.21}}, "conduction_edge": {"over_the_mean_potential_at_the_oxygen_cores_eV": 125.46, "elements'_shares": {"Ti": 0.95, "O": 0.05}}}, "changes": {"from": "anatase TiO₂, stress-free", "1000 over the mean static permittivity": {"r²SCAN+rVV10": 39.2, "PBEsol": 41.0, "LDA": 37.3, "methods_agree_on_the_sign": "yes"}, "the permittivity between fields of ±1 MV/cm along the most polarisable axis": {"r²SCAN+rVV10": -37.4, "PBEsol": -43.1, "LDA": -33.0, "methods_agree_on_the_sign": "yes"}, "the gap, in eV": {"r²SCAN+rVV10": 0.72, "PBEsol": 0.73, "LDA": 0.68, "HSE06": 0.78, "dielectric-dependent hybrid": 1.26, "methods_agree_on_the_sign": "yes"}}, "r²SCAN+rVV10_structure": {"cell_A": [[3.719, 4.791, -0.082], [3.719, -4.791, 0.082], [0.0, 0.198, -9.367]], "fractional_positions": {"Ti": "0.0360 0.4640 0.5094; 0.1880 0.3120 0.2284; 0.0349 0.9652 0.9861; 0.2997 0.7141 0.7615; 0.7859 0.2003 0.7615; 0.5348 0.4651 0.9861", "In": "0.4297 0.0703 0.5066; 0.7805 0.7195 0.2594", "O": "0.0050 0.4950 0.2957; 0.0363 0.4637 0.7198; 0.9525 0.0073 0.8001; 0.2196 0.2804 0.0189; 0.2227 0.2773 0.4409; 0.4824 0.0176 0.7276; 0.0261 0.0119 0.1993; 0.2502 0.7375 0.5515; 0.2244 0.7894 0.9477; 0.4927 0.5475 0.8001; 0.7625 0.2498 0.5515; 0.7646 0.7354 0.0289; 0.7106 0.2756 0.9477; 0.4881 0.4739 0.1993", "Cl": "0.5082 0.9918 0.2549; 0.7645 0.7355 0.5171"}}, "notes_on_the_results": {"doubts": ["From some starts the learned potential relaxed the anatase cell into another structure, which it put about 20 meV per formula unit lower, so that cell is probably only metastable."]}, "run_times": ["a search with the learned potential PET-MAD (24 atoms): 232 s on 16 vCPUs (AMD EPYC).", "a search with the learned potential PET-MAD (24 atoms): 214 s on 32 vCPUs (AMD EPYC).", "PBEsol relaxation in VASP, 3 runs (24 atoms): 208 to 352 s each on 16 vCPUs (AMD EPYC).", "PBEsol forces on displaced atoms in VASP, 4 runs (24 atoms): 1,315 to 1,600 s each on 16 vCPUs (AMD EPYC).", "r²SCAN+rVV10 relaxation in VASP (24 atoms): 976 s on 16 vCPUs (AMD EPYC).", "PBEsol permittivity and Born charges by perturbation theory in VASP, 2 runs (24 atoms): 948 to 1,082 s each on 16 vCPUs (AMD EPYC).", "r²SCAN+rVV10 forces on displaced atoms in VASP, 6 runs (24 atoms): 439 to 1,464 s each on 16 vCPUs (AMD EPYC).", "r²SCAN+rVV10 relaxation under constant forces in VASP (24 atoms): 1,183 s on 16 vCPUs (AMD EPYC).", "r²SCAN+rVV10 levels on a fine mesh in VASP (24 atoms): 542 s on 16 vCPUs (AMD EPYC).", "PBEsol relaxation under constant forces in VASP (24 atoms): 260 s on 16 vCPUs (AMD EPYC).", "PBEsol levels on a fine mesh in VASP, 2 runs (24 atoms): 237 to 287 s each on 16 vCPUs (AMD EPYC, Intel Xeon).", "LDA relaxation in VASP (24 atoms): 379 s on 16 vCPUs (AMD EPYC).", "LDA forces on displaced atoms in VASP, 2 runs (24 atoms): 395 to 758 s each on 16 vCPUs (AMD EPYC, Intel Xeon).", "LDA permittivity and Born charges by perturbation theory in VASP (24 atoms): 1,512 s on 16 vCPUs (Intel Xeon).", "LDA relaxation under constant forces in VASP (24 atoms): 237 s on 16 vCPUs (AMD EPYC).", "LDA levels on a fine mesh in VASP (24 atoms): 337 s on 16 vCPUs (AMD EPYC).", "HSE06 single point in VASP (24 atoms): 764 s on 32 vCPUs (AMD EPYC).", "dielectric-dependent hybrid single point in VASP (24 atoms): 644 s on 32 vCPUs (Intel Xeon).", "a relaxation with the learned potential PET-MAD (24 atoms): 43 s on 8 vCPUs (AMD EPYC)."]}